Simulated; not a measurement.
{"material": "amorphous Sn₅₆In₄₄ oxide", "family": "amorphous oxide semiconductors", "design": {"base": "In", "second": "Sn", "second_percent": 56, "third": null, "third_percent": 0, "fourth": null, "fourth_percent": 0}, "nominal_atomic_percent": {"In": 15.83, "O": 64.03, "Sn": 20.14}, "method": "One cell of this glass, which learned potentials quenched from the melt and DFT then relaxed. One cell's values scatter about the glass's. Springs kept the hot anions from pairing. So fast a quench leaves more disorder than a real glass has, and the composition may really crystallise or unmix. VASP then calculated the cells in r²SCAN+rVV10 at one k-point, without spin. A cell counts as relaxed if no force is over 0.15 eV/Å. A learned potential proposes how the ions follow a strain or a field, and directions in which it slides are pinned. That can leave one cell's modulus a fifth too high. The moduli are Voigt's averages, an upper bound. Neighbours are counted within 1.32 times the cation's usual distance to its three nearest anions, and their means are over the cations. The mean bond length averages each kind of bond's median. The formation energy is from the elements' crystals and molecules, whose runs had their own cutoff and k-meshes, with no correction. The electrons' responses are plain r²SCAN's. ε∞ is from our DFT code, by perturbation theory on a 3×3×3 mesh, with the cells as VASP had relaxed them. The ions' part of κ is VASP's, with Born charges from a finite field at one k-point. The spectrum is VASP's, of independent electrons on a 3×3×3 mesh, with the empty bands raised by HSE06's shift. Tauc's line is fitted where α is 30,000 to 200,000 per cm, and no gap is given where it ends well below the cells' lowest transitions. The index is at 633 nm, from our DFT code's ε∞, with that spectrum's dispersion.", "check_against_measurements": {"summary": "Against measurements on dense films and bulk glasses of oxides and oxynitrides, this method's mean error, and its root-mean-square error in a change, were: density 1% low and 5% (45 cases); Young's modulus 18% low and 21% (29 cases); index 1% high and 3% (34 cases); dielectric constant κ 3% low and 37% (76 cases); Tauc gap 13% low and 23% (31 cases, and 1 with no value). Over amorphous materials of all sorts, they were 1% high and 2% for 50 bond lengths, and 1% high and 13% for 53 coordination numbers. No formation energy or thermal conductivity was compared. Those cases had ε∞ from VASP's finite field at one k-point, so the index and κ with our DFT code's ε∞ haven't been compared with measurements.", "properties": {"density": {"bar": "met", "least_change_taken_as_resolved": "12%"}, "Young's modulus": {"bar": "missed, with an error in a change of 21% (23% among films), against a bar of 11% and 64% for predicting no change", "least_change_taken_as_resolved": "26%"}, "refractive index": {"bar": "missed, with an error in a change of 4.1% among films, against a bar of 3.5% and 19% for predicting no change", "least_change_taken_as_resolved": "7%"}, "dielectric constant κ": {"bar": "missed, with an error in a change of 37% (45% among films), against a bar of 15% and 90% for predicting no change", "least_change_taken_as_resolved": "57%"}, "mean bond length": {"bar": "missed, with an error in a change of 2.7% among films, against a bar of 2% and 22% for predicting no change", "least_change_taken_as_resolved": "4%"}, "mean coordination number": {"bar": "missed, with an error in a change of 13% (15% among films), against a bar of 10% and 69% for predicting no change", "least_change_taken_as_resolved": "17%"}}}, "atoms_in_the_cell": {"In": 16, "O": 66, "Sn": 21}, "density_g_per_cm3": 6.634, "youngs_modulus_gpa": 121.381, "mean_coordination": 5.757, "mean_bond_length_angstrom": 2.104, "formation_energy_ev_per_atom": -1.769, "static_dielectric_constant": 15.045, "refractive_index": 2.146, "bulk_modulus_gpa": 111.72, "shear_modulus_gpa": 46.015, "electronic_dielectric_constant": 4.337, "hse06_gap_between_levels_at_gamma_ev": 2.13, "failures": [], "structure_from_the_learned_potential": {"cubic_cell_side_angstrom": 11.062, "positions_angstrom": {"In": [[6.061, 2.4, 8.684], [10.039, 2.707, 7.447], [10.804, 9.116, 10.361], [1.418, 10.666, 2.305], [10.051, 4.346, 1.989], [3.7, 0.228, 10.568], [1.707, 5.306, 4.039], [5.282, 10.648, 7.663], [2.574, 2.792, 1.783], [0.697, 5.547, 7.022], [0.053, 8.729, 5.114], [6.675, 8.232, 5.908], [8.263, 10.671, 9.378], [0.104, 1.654, 10.656], [2.559, 8.289, 8.392], [9.293, 5.865, 4.915]], "O": [[0.601, 4.144, 5.3], [8.959, 0.834, 7.753], [6.935, 1.59, 1.969], [1.984, 9.112, 6.506], [10.92, 6.847, 5.68], [5.188, 6.904, 2.494], [10.458, 10.059, 6.507], [1.445, 9.832, 4.151], [8.701, 10.617, 2.055], [7.658, 8.164, 1.197], [3.103, 4.936, 9.364], [10.931, 0.879, 3.092], [1.63, 6.065, 0.806], [10.503, 4.735, 10.997], [0.167, 1.546, 6.164], [1.296, 1.326, 8.751], [5.026, 10.28, 0.753], [5.444, 1.575, 6.773], [3.189, 3.427, 7.024], [10.659, 5.919, 3.148], [9.505, 2.485, 0.985], [7.537, 3.099, 7.287], [5.321, 1.526, 4.236], [3.359, 4.571, 2.849], [4.432, 1.896, 1.368], [9.653, 4.691, 6.862], [5.347, 6.581, 5.454], [6.37, 0.416, 9.344], [2.159, 7.136, 3.054], [6.419, 4.0, 2.963], [1.693, 3.219, 10.804], [10.267, 8.541, 3.173], [2.524, 5.98, 5.958], [1.101, 9.084, 1.003], [8.292, 9.315, 4.933], [0.769, 4.018, 8.433], [2.43, 2.084, 4.041], [6.331, 7.223, 10.377], [3.82, 9.961, 8.955], [10.238, 7.356, 0.355], [4.759, 4.847, 0.482], [2.917, 0.457, 6.315], [9.658, 2.57, 9.436], [7.213, 9.827, 7.288], [1.028, 6.794, 8.821], [6.821, 3.161, 10.497], [8.066, 1.196, 4.817], [5.699, 4.866, 8.185], [4.121, 1.975, 9.468], [7.497, 4.643, 5.198], [0.86, 3.563, 2.599], [8.346, 5.461, 9.311], [4.212, 7.016, 8.105], [5.001, 3.906, 5.356], [8.04, 6.89, 6.652], [1.071, 9.692, 8.902], [3.96, 7.465, 0.167], [6.22, 9.496, 2.909], [10.002, 11.02, 10.518], [8.833, 8.646, 9.604], [4.933, 9.477, 5.893], [7.77, 6.993, 3.818], [3.625, 10.61, 3.176], [9.478, 3.082, 3.675], [1.958, 0.822, 0.708], [8.18, 5.197, 0.937]], "Sn": [[6.742, 2.688, 5.291], [4.232, 5.358, 6.72], [0.418, 7.425, 1.951], [6.191, 5.718, 3.858], [0.396, 2.423, 4.301], [8.609, 10.835, 6.168], [5.409, 0.3, 2.549], [5.653, 8.376, 1.075], [1.069, 10.98, 7.297], [8.727, 3.861, 10.546], [5.909, 3.287, 1.216], [7.717, 5.131, 7.42], [3.784, 2.169, 5.516], [3.467, 6.172, 1.676], [3.214, 9.903, 5.029], [4.808, 6.022, 9.813], [8.263, 8.931, 2.953], [8.911, 1.38, 2.64], [2.512, 2.968, 8.86], [8.347, 6.99, 10.742], [1.129, 5.238, 10.135]]}}, "structure_relaxed_by_dft": {"cubic_cell_side_angstrom": 11.047, "positions_angstrom": {"In": [[6.048, 2.406, 8.662], [10.02, 2.703, 7.429], [10.795, 9.079, 10.32], [1.417, 10.649, 2.298], [10.031, 4.335, 1.994], [3.7, 0.236, 10.551], [1.696, 5.317, 4.044], [5.275, 10.632, 7.646], [2.572, 2.797, 1.777], [0.689, 5.559, 7.024], [0.038, 8.722, 5.101], [6.668, 8.227, 5.886], [8.237, 10.648, 9.373], [0.106, 1.627, 10.638], [2.564, 8.282, 8.388], [9.282, 5.848, 4.902]], "O": [[0.606, 4.13, 5.307], [8.945, 0.835, 7.756], [6.927, 1.588, 1.969], [1.994, 9.082, 6.496], [10.908, 6.837, 5.663], [5.182, 6.9, 2.491], [10.451, 10.037, 6.52], [1.422, 9.854, 4.159], [8.688, 10.595, 2.05], [7.64, 8.137, 1.199], [3.092, 4.942, 9.366], [10.906, 0.871, 3.094], [1.631, 6.052, 0.816], [10.476, 4.738, 10.99], [0.166, 1.533, 6.149], [1.301, 1.329, 8.731], [5.033, 10.267, 0.745], [5.436, 1.57, 6.758], [3.194, 3.426, 7.021], [10.654, 5.912, 3.144], [9.486, 2.47, 0.984], [7.53, 3.092, 7.267], [5.313, 1.515, 4.227], [3.35, 4.572, 2.858], [4.426, 1.895, 1.363], [9.643, 4.694, 6.858], [5.335, 6.579, 5.44], [6.353, 0.425, 9.334], [2.168, 7.152, 3.054], [6.407, 3.985, 2.963], [1.685, 3.218, 10.794], [10.255, 8.526, 3.156], [2.518, 5.978, 5.957], [1.104, 9.072, 0.988], [8.311, 9.293, 4.929], [0.766, 4.022, 8.42], [2.43, 2.087, 4.031], [6.318, 7.214, 10.351], [3.823, 9.946, 8.946], [10.221, 7.333, 0.354], [4.753, 4.843, 0.485], [2.916, 0.449, 6.289], [9.66, 2.569, 9.42], [7.205, 9.808, 7.279], [1.018, 6.803, 8.83], [6.808, 3.157, 10.475], [8.053, 1.18, 4.815], [5.689, 4.852, 8.177], [4.115, 1.985, 9.462], [7.486, 4.64, 5.184], [0.849, 3.551, 2.59], [8.328, 5.447, 9.301], [4.212, 7.006, 8.089], [4.996, 3.908, 5.345], [8.022, 6.891, 6.648], [1.084, 9.693, 8.89], [3.944, 7.468, 0.168], [6.213, 9.48, 2.924], [9.986, 10.984, 10.498], [8.809, 8.623, 9.587], [4.933, 9.463, 5.873], [7.761, 6.982, 3.809], [3.62, 10.582, 3.16], [9.45, 3.082, 3.687], [1.959, 0.823, 0.704], [8.142, 5.182, 0.942]], "Sn": [[6.738, 2.683, 5.273], [4.229, 5.356, 6.705], [0.421, 7.42, 1.941], [6.181, 5.709, 3.848], [0.396, 2.416, 4.295], [8.608, 10.811, 6.173], [5.406, 0.296, 2.545], [5.643, 8.367, 1.071], [1.079, 10.966, 7.279], [8.713, 3.845, 10.534], [5.906, 3.282, 1.209], [7.709, 5.128, 7.408], [3.781, 2.168, 5.506], [3.465, 6.169, 1.68], [3.209, 9.868, 5.011], [4.798, 6.017, 9.798], [8.253, 8.914, 2.948], [8.897, 1.373, 2.64], [2.507, 2.974, 8.851], [8.331, 6.972, 10.728], [1.117, 5.23, 10.128]]}}, "run_times": ["melt and quench on the learned potential PET-MAD-S 1.6, 6 runs (100 to 103 atoms): 2,362 to 6,273 s each on 16 vCPUs (AMD EPYC, Intel Xeon).", "r²SCAN response to a field in our DFT code, 4 runs (100 to 103 atoms): 27 to 35 s each on one H100."]}